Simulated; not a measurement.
{"formula": "TiFe4Ga3", "space_group": "Pmmm", "property": "magnetic ground state among collinear orders", "method": {"name": "r²SCAN", "program": "dft", "known_error": "On metals of V to Ni other than oxides and halides in our tests, it told rightly whether a magnet has a net moment or is an antiferromagnet in 82 of 96, made strong magnets' net moments 14% too large on average, and gave moments to 13 of 22 that have no magnetic order. Its competing phases and elements may have used any of our builds. Put on one zero, their energies agreed within 0.13 meV per atom in nine of ten, but about one magnetic run in fifty ended in another state."}, "notes": ["The moments are spins alone, and a site's is that within a sphere whose radius is about 0.4 of its atom's shortest bond.", "A label such as Fe1 counts that element's sites, in the structure's order.", "Moments that are too large can reverse the polarisation's sign, as they do in iron.", "r²SCAN puts the magnetic metals Cr, Fe and Co too low in energy beside many of their compounds, so one that has been made can seem unstable, most of all where that element is among its competing phases.", "In our tests r²SCAN made most magnetic metals' net moments too large, a few by over half. A weak moment can be several times too large, and even a large one may not be real."], "caution": "Some of these results are doubtful; see the notes after them.", "values": {"magnetic_order": "ferrimagnetic", "kind_of_order_is_decided_in_this_method": true, "net_moment_μB_per_formula_unit": 9.04, "magnetisation_T": 0.99, "site_moments_μB": {"Ti": -0.85, "Fe1": 2.59, "Fe2": 2.8, "Fe3": 2.66, "Ga1": -0.06, "Ga2": -0.08}, "spin_polarisation_at_fermi_level_percent": -25, "list_of_orders": [{"order": "parallel spins on Fe1, Fe2 and Fe3 with Ti opposed", "energy_meV_per_magnetic_atom": 0}, {"order": "spins opposed in none of the Fe2–Fe3 pairs at 2.61 Å, none of the Fe1–Fe3 pairs at 2.69 Å and 1/4 of the Fe1–Fe1 pairs at 3.79 Å", "energy_meV_per_magnetic_atom": 9.8}, {"order": "spins opposed in none of the Fe2–Fe3 pairs at 2.61 Å, none of the Fe1–Fe3 pairs at 2.69 Å and half of the Fe1–Fe1 pairs at 3.79 Å", "energy_meV_per_magnetic_atom": 20}, {"order": "spins opposed in all of the Fe2–Fe3 pairs at 2.61 Å, none of the Fe1–Fe3 pairs at 2.69 Å and none of the Fe1–Fe1 pairs at 3.79 Å", "energy_meV_per_magnetic_atom": 130}]}, "structure": {"cell": {"a": 3.797, "b": 3.79, "c": 7.407}, "sites": [["Ti", "1a", 0, 0, 0], ["Fe", "1f", 0.5, 0.5, 0], ["Fe", "1h", 0.5, 0.5, 0.5], ["Fe", "2s", 0.5, 0, 0.2571], ["Ga", "1c", 0, 0, 0.5], ["Ga", "2r", 0, 0.5, 0.2518]], "relaxed_in": "r²SCAN", "starting_structure": "a calculated one from the Alexandria database"}, "ground_state": {"method": "r²SCAN", "program": "dft", "energy_above_hull_meV_per_atom": 128}, "notes_on_the_results": {"notes": ["By their coarse meshes of k-points, the list's energies can be several meV off.", "The polarisation is averaged over about 0.1 eV, and is negative since it favours the minority spin.", "The crystal's relaxation moved far from the starting structure.", "This is the lowest state found from 30 collinear starts. The list's distances and energies, per Fe, are from rougher runs with fewer k-points, on the structure relaxed from parallel spins. With the two compared states relaxed and with the full k-points, the best other state of short period whose large spins aren't parallel (spins opposed in none of the Fe2–Fe3 pairs at 2.61 Å, none of Fe1–Fe3 at 2.69 Å and half of Fe1–Fe1 at 3.79 Å) lies 12.2 meV per Fe higher. An order that turns over less often, as with two layers up and two down, or unevenly, as with one spin in four, lies closer to parallel spins, at +7.7 meV per Fe with the full k-points, but isn't counted as the best other state. The list leaves out further states, from +52 up.", "The best other state, which lay at +20 meV per Fe in the rougher runs, has relaxed into a structure that differs from the ground state's by a strain of up to 2.4% and shifts of up to 0.05 Å. A start with parallel spins that is relaxed from there reaches no clearly lower form."]}}